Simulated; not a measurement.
{"formula": "Ti6RhPd", "space_group": "Cmmm", "property": "magnetic ordering temperature, exchange couplings and magnons", "method": {"name": "r²SCAN linear response, with a classical Monte Carlo", "program": "The DFT code and UppASD 6.0.2"}, "notes": ["The spins are turned slightly, with all the electrons free to relax, and the energy is mapped on E = −Σ J e·e over pairs of unit vectors, so a positive J favours parallel spins.", "The model leaves out anisotropy, which can hold a collinear order against a small gain.", "The Curie–Weiss temperature is much rougher than an ordering temperature, and can have the wrong sign where couplings compete.", "A coupling's neighbours are the number of such pairs that an atom of its first site has, on average.", "An element's sites are numbered as they come in the structure.", "The remaining notes are on the crystal's structure and ground state.", "r²SCAN can give a metal moments that are too large, or that the real one lacks, and can choose the wrong order."], "caution": "Some of these results are doubtful; see the notes after them.", "structure": {"cell": {"a": 6.437, "b": 9.025, "c": 4.408}, "sites": [["Ti", "4e", 0.25, 0.25, 0], ["Ti", "4h", 0.2373, 0, 0.5], ["Ti", "4j", 0, 0.2528, 0.5], ["Rh", "2a", 0, 0, 0], ["Pd", "2b", 0.5, 0, 0]], "relaxed_in": "r²SCAN", "starting_structure": "a calculated one from the Alexandria database"}, "values": {"neel_temperature_K": null, "mean_field_temperature_K": null, "curie_weiss_temperature_K": -112, "model_keeps_the_order": false, "magnon_bandwidth_meV": null, "mean_spins_with_what_they_induce_μB": {"Ti3": 2.85}, "chief_couplings": [{"pair": "Ti3–Ti3", "distance_Å": 3.22, "neighbours": 2, "spins": "opposed", "J_meV": -20.1}, {"pair": "Ti3–Ti3", "distance_Å": 4.41, "neighbours": 2, "spins": "parallel", "J_meV": 25.4}, {"pair": "Ti3–Ti3", "distance_Å": 4.46, "neighbours": 1, "spins": "opposed", "J_meV": 18.8}, {"pair": "Ti3–Ti3", "distance_Å": 5.46, "neighbours": 4, "spins": "opposed", "J_meV": 6.0}, {"pair": "Ti3–Ti3", "distance_Å": 5.54, "neighbours": 4, "spins": "parallel", "J_meV": -4.1}, {"pair": "Ti3–Ti3", "distance_Å": 6.35, "neighbours": 2, "spins": "opposed", "J_meV": -9.2}, {"pair": "Ti3–Ti3", "distance_Å": 7.08, "neighbours": 8, "spins": "parallel", "J_meV": -3.0}]}, "ground_state": {"method": "r²SCAN", "program": "dft", "energy_above_hull_meV_per_atom": 75, "magnetic_order": "antiferromagnetic"}, "notes_on_the_results": {"notes": ["With all its spins parallel, the crystal lies 13 meV per spin above this order in r²SCAN, which is far less than in the model. So its spins don't follow the model, and none of these values can be relied on.", "In this calculation it is a metal.", "All of one atom's couplings add up to: Ti3 +59.2 meV. In such a sum each counts as positive where it favours this order. The model fades them out between 12 and 24 Å, and each sum is of the faded ones, though the chief couplings are given whole. Couplings that aren't listed change these sums markedly. In the model, parallel spins lie 44 meV per spin above this order, with the structure held.", "Cooled in UppASD, the model ends in another collinear order, 36 meV per spin below this order. That gain is 54.9% of the cooled state's energy. In that state the Ti3–Ti3 pairs at 3.22 Å that are opposed in this order have a mean cosine of +1.00, and the Ti3–Ti3 pairs at 7.08 Å that are parallel in this order have a mean cosine of −1.00.", "In a classical Monte Carlo (UppASD) the cooled state orders at 410 K, against 508 K in mean field. Since that state isn't the collinear order that was calculated, neither of its temperatures is given as a value. Couplings from small turns may not hold so far from the calculated order, so they suggest only that turning some spins would lower it.", "The response is on a k-mesh of 756 points, with a smearing of 0.1 eV.", "A metal's distant couplings converge slowly. In our test on 142 metals of up to 16 atoms, by the force theorem, a k-mesh 1.5 times as fine, with the couplings faded out by 36 Å, changed the mean-field temperature by a median 1%. It changed those stiffnesses and magnon speeds that we would give as values by a median 3%, and one in ten by over 14%, and it reversed the order's stability against small turns in 9 of the metals.", "The remaining notes are on the crystal's structure and ground state.", "Against the structure on which the magnetic orders were first compared, the lowest one's relaxation strains the crystal by up to 1.9%."]}, "run_times": {"this_property": ["r²SCAN single point (8 atoms, 120 k-points, spin-polarised, light settings): 24 s on 4 vCPUs (Intel Xeon).", "r²SCAN single point with exchange couplings (8 atoms, 756 k-points, spin-polarised): 14 min on 16 vCPUs (Intel Xeon).", "UppASD, classical Heisenberg Monte Carlo temperature scan with the model's ground state (2 spins and 906 couplings per cell, supercells of some thousands of spins): 11 min on 2 vCPUs (AMD EPYC).", "Together these used 4.0 vCPU-hours."]}}